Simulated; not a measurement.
{"material": "amorphous SiO₂/largely crystalline HfO₂ with an oxide layer of 50% Ca and 50% Mg, at 10.9×10¹⁴ cations/cm²", "family": "thinner and thicker dipole layers between amorphous silica and largely crystalline hafnia", "design": {"dopant": "Ca", "codopant": "Mg", "share": 50, "cations": 12}, "added_cations_1e14_per_cm2": {"Ca": 5.44, "Mg": 5.44}, "method": "Learned potentials made this structure. NEP89 quenched the two films, and PET-MAD relaxed them, and then, with every mass set to 25 u, melted the middle of the stack at 5000 K, held it at 3200 K for 4.5 ps, cooled it to 1400 K in 9 ps and then to 100 K, and relaxed it. r²SCAN at 500 eV (PAW, Γ point, dipole correction) then relaxed it for up to 12 steps, towards 0.12 eV/Å. Atoms tagged 0 stayed where the potentials put them, and those tagged 2 moved as one body. The undoped stacks' and crystalline oxides' values were calculated beforehand in the DFT code, with the same PAW files. A threshold shift is the vacuum step of a blank, which is the same stack with a layer of HfO₂, less this stack's. The blank's layer has as many cations as this one. What HSE06 adds to the blank is taken from a blank with eight. No cell was tested for whether bonds still join the silica to the hafnia.", "check_against_measurements": "At this dose the method failed its check. With La, Al and Y, mean shifts from the blank were 0.37 V off, where predicting no shift gives 0.29, though the three came out in the measured order. From the stack with no layer, which wasn't the check's zero, they were 0.20 V off. The measured values were interpolated or scaled from other doses, and the other elements and quantities are unchecked at this one. No measured shift was compared for Ca. Measured with Mg alone, in other stacks: −0.2 V (Ritzenthaler et al., ICICDT 2015) and −0.5 V (Sato et al., VLSI Symposium 2008), both at unknown doses.", "limits": "There is no silicon channel, gate metal or fixed charge, and the layer was put at the interface by hand. The potentials have no explicit long-range electrostatics. PET-MAD's energies favour large dipoles more than r²SCAN's do, so it probably exaggerates differences between layers. The slab's free faces can set its gap. The melt's height is fixed by an assumed volume for each oxide, which the added thickness mostly repeats.", "note": "This is one small glass. Its step scatters from glass to glass by 0.6 to 1.2 V, depending on the layer, so only the mean of many is a prediction. A state's shares are as the DFT code divides it among the atoms, and another division would give other shares.", "zero_of_the_shifts": "The blank only adds HfO₂ to HfO₂, which should shift nothing, yet its vacuum step lies 0.41 ± 0.05 V from that of the stack with no layer, for an unknown cause. So the zero of these shifts is unsure by about that much, and those from the blank were mostly more negative than the measured ones.", "threshold_shift_of_all_cells_V": {"mean": -1.0, "standard_error": 0.08, "cells": 127, "mean_from_the_stack_with_no_layer": -0.579}, "r2SCAN": {"vacuum_step_hafnia_less_silica_eV": 0.249, "slab_gap_eV": 4.089, "highest_filled_state_shares": {"O": 0.94, "Si": 0.0, "Hf": 0.04, "Ca": 0.01, "Mg": 0.0}, "lowest_empty_state_shares": {"O": 0.67, "Si": 0.22, "Hf": 0.01, "Ca": 0.05, "Mg": 0.05}, "threshold_shift_V": -0.81, "largest_force_left_eV_per_angstrom": 0.106, "dopants": {"Ca": {"effective_coordination_number": 5.24, "oxygen_bond_angstrom": 2.337, "share_of_its_oxygens_on_Si": 0.48, "share_of_its_oxygens_on_Hf": 0.66}, "Mg": {"effective_coordination_number": 3.92, "oxygen_bond_angstrom": 1.991, "share_of_its_oxygens_on_Si": 0.5, "share_of_its_oxygens_on_Hf": 0.55}}, "Si_O_Si_bridges": 39, "oxygens_on_one_Si": 17, "O_O_bonds": 0}, "structure_from_the_learned_potentials": {"cell_angstrom": [10.5, 10.5, 30.0], "elements": "O O Si Si Si O O O Si O O Si O O Si O Si O Si Si O O O O O Si O Si O O O O Si O Si Si O O Si O O O O Si O O O O O O Si O O Si O O O O O O Si O Si O Si Si O O O Si Si O O O O O O O Hf O O Hf O Hf O Hf Hf O Hf O Hf Hf O O Hf O O O Hf O O O O O O Hf O O Hf O O Hf O O Hf O Hf O Hf O Hf Hf Hf O Hf O Hf O O O Hf O O O O O O O O O Hf O O Hf Ca Mg Ca O Mg Mg Ca Mg O O O O O Ca Mg O O Ca O O O Mg O Ca", "tags": "111000111001100110111010000111100000001000100111101011110011111010111000221111211121221112211211222122211221112111112111122122111212121122111112111111111111111111111111", "positions_angstrom": [[5.912, 1.248, 11.254], [6.681, 2.964, 13.086], [6.737, 6.626, 14.182], [5.177, 0.056, 7.168], [10.236, 8.836, 7.553], [8.065, 0.122, 8.867], [1.286, 5.018, 16.491], [4.112, 2.151, 9.537], [5.442, 2.774, 12.058], [1.141, 4.42, 7.947], [4.697, 5.555, 5.987], [1.543, 4.789, 14.846], [5.561, 3.884, 10.873], [2.021, 5.082, 5.582], [1.091, 3.98, 6.381], [1.414, 0.108, 15.03], [6.776, 2.021, 14.457], [6.965, 6.523, 7.13], [9.198, 10.198, 9.927], [4.784, 4.809, 9.784], [1.169, 6.194, 9.83], [5.476, 10.496, 8.73], [8.086, 6.982, 9.476], [4.266, 1.364, 6.768], [8.49, 2.088, 7.138], [3.159, 6.142, 6.113], [2.283, 10.496, 5.797], [5.019, 0.87, 9.985], [1.944, 8.689, 10.869], [10.023, 3.27, 12.099], [3.563, 0.138, 10.52], [9.384, 10.019, 6.757], [2.674, 8.983, 6.311], [4.204, 9.258, 6.888], [2.622, 1.268, 6.781], [8.585, 3.684, 6.794], [8.774, 4.814, 7.974], [2.877, 6.382, 7.7], [2.646, 1.476, 9.79], [6.706, 0.15, 6.561], [2.934, 7.616, 5.429], [1.292, 8.655, 7.142], [0.342, 0.955, 12.953], [8.154, 0.487, 7.288], [1.854, 2.555, 6.202], [8.613, 9.224, 11.089], [3.218, 4.555, 9.534], [8.183, 1.237, 14.355], [4.864, 6.31, 10.461], [9.471, 7.399, 7.361], [5.306, 7.155, 11.733], [7.084, 4.106, 6.203], [4.464, 8.548, 11.91], [0.139, 1.919, 11.622], [2.945, 5.586, 14.678], [2.696, 10.202, 12.926], [10.009, 3.853, 5.948], [5.543, 4.683, 8.35], [9.752, 1.039, 10.58], [9.36, 6.759, 11.76], [8.271, 7.595, 10.944], [1.637, 3.133, 14.881], [1.143, 10.1, 13.535], [2.164, 1.002, 8.34], [3.109, 9.378, 11.586], [2.068, 5.464, 8.763], [0.402, 5.581, 14.002], [1.592, 2.008, 10.824], [6.79, 7.741, 11.552], [8.352, 6.4, 7.993], [6.032, 5.204, 6.877], [10.206, 9.215, 9.134], [9.391, 3.283, 22.927], [1.885, 10.143, 22.308], [2.296, 3.366, 18.81], [5.196, 3.76, 19.586], [7.172, 8.968, 17.448], [4.898, 6.774, 18.508], [3.328, 8.544, 22.756], [2.966, 8.049, 20.793], [7.739, 6.788, 19.124], [1.113, 6.753, 20.383], [9.97, 8.627, 24.571], [5.907, 3.727, 21.623], [1.916, 1.548, 24.233], [3.097, 1.507, 22.57], [6.558, 10.378, 18.566], [4.956, 5.577, 21.717], [8.166, 4.735, 15.88], [4.145, 3.325, 22.722], [8.703, 1.364, 22.722], [0.551, 10.42, 20.612], [6.121, 6.111, 15.618], [6.827, 4.699, 23.467], [5.906, 10.468, 21.67], [10.284, 10.417, 18.719], [9.782, 6.977, 22.686], [7.229, 7.69, 24.498], [5.953, 6.563, 23.546], [1.973, 1.671, 20.76], [9.896, 10.118, 22.431], [1.521, 3.499, 22.433], [1.997, 8.595, 24.386], [7.69, 4.455, 20.903], [6.535, 3.15, 15.667], [0.642, 6.87, 24.146], [1.739, 6.759, 22.448], [9.872, 1.672, 20.86], [3.719, 5.097, 18.87], [2.464, 4.993, 20.646], [1.908, 4.974, 24.456], [3.306, 1.491, 19.093], [4.53, 1.338, 20.812], [2.43, 1.528, 17.146], [8.805, 5.164, 19.291], [2.954, 9.0, 17.041], [8.736, 5.187, 22.688], [2.386, 6.704, 18.654], [0.891, 3.424, 20.452], [5.094, 9.427, 19.67], [3.535, 8.449, 18.864], [3.04, 5.12, 22.747], [0.528, 3.332, 24.127], [5.0, 1.242, 17.995], [8.398, 8.486, 23.093], [9.912, 1.366, 24.415], [1.189, 10.27, 17.105], [10.214, 5.038, 21.008], [7.439, 10.118, 20.332], [7.396, 10.28, 23.091], [1.005, 3.08, 17.021], [9.932, 5.157, 24.468], [10.19, 3.406, 18.711], [5.413, 8.335, 22.309], [7.492, 6.891, 22.118], [10.376, 1.408, 16.718], [3.958, 6.71, 23.808], [4.324, 10.468, 22.994], [5.624, 0.896, 14.437], [0.176, 8.478, 20.395], [6.025, 3.023, 17.786], [6.822, 1.946, 22.073], [7.485, 1.663, 18.212], [0.704, 10.216, 24.021], [7.002, 10.006, 13.173], [6.757, 7.034, 17.375], [3.363, 1.458, 14.576], [7.351, 8.098, 14.202], [9.345, 1.607, 18.544], [10.011, 1.842, 14.77], [9.594, 7.614, 14.744], [0.716, 7.339, 11.264], [2.303, 10.226, 19.172], [8.655, 6.49, 16.518], [0.231, 8.603, 16.521], [0.424, 8.726, 13.259], [7.526, 4.388, 17.821], [6.068, 7.247, 20.448], [9.524, 4.996, 12.73], [7.951, 5.53, 13.92], [10.378, 6.288, 18.857], [9.331, 8.246, 18.32], [4.054, 2.668, 12.783], [5.452, 6.368, 13.155], [4.388, 4.221, 17.146], [4.595, 4.94, 15.329], [9.665, 3.582, 15.704], [1.922, 7.148, 16.378]]}, "structure_after_r2SCAN": {"cell_angstrom": [10.5, 10.5, 30.0], "elements": "O O Si Si Si O O O Si O O Si O O Si O Si O Si Si O O O O O Si O Si O O O O Si O Si Si O O Si O O O O Si O O O O O O Si O O Si O O O O O O Si O Si O Si Si O O O Si Si O O O O O O O Hf O O Hf O Hf O Hf Hf O Hf O Hf Hf O O Hf O O O Hf O O O O O O Hf O O Hf O O Hf O O Hf O Hf O Hf O Hf Hf Hf O Hf O Hf O O O Hf O O O O O O O O O Hf O O Hf Ca Mg Ca O Mg Mg Ca Mg O O O O O Ca Mg O O Ca O O O Mg O Ca", "tags": "111000111001100110111010000111100000001000100111101011110011111010111000221111211121221112211211222122211221112111112111122122111212121122111112111111111111111111111111", "positions_angstrom": [[5.968, 1.24, 11.204], [6.69, 2.902, 13.071], [6.8, 6.484, 14.144], [5.177, 0.056, 7.168], [10.236, 8.836, 7.553], [8.065, 0.122, 8.867], [1.365, 4.83, 16.392], [4.115, 2.142, 9.528], [5.459, 2.719, 12.037], [1.141, 4.42, 7.947], [4.697, 5.555, 5.987], [1.635, 4.617, 14.75], [5.555, 3.868, 10.878], [2.021, 5.082, 5.582], [1.091, 3.98, 6.381], [1.443, -0.054, 14.968], [6.811, 1.899, 14.393], [6.965, 6.523, 7.13], [9.191, 10.179, 9.927], [4.784, 4.792, 9.786], [1.176, 6.174, 9.847], [5.476, 10.496, 8.73], [8.106, 6.962, 9.475], [4.266, 1.364, 6.768], [8.49, 2.088, 7.138], [3.159, 6.142, 6.113], [2.283, 10.496, 5.797], [5.031, 0.872, 9.977], [2.055, 8.574, 10.796], [10.057, 3.154, 12.147], [3.593, 0.106, 10.499], [9.384, 10.019, 6.757], [2.674, 8.983, 6.311], [4.204, 9.258, 6.888], [2.622, 1.268, 6.781], [8.585, 3.684, 6.794], [8.774, 4.814, 7.974], [2.877, 6.382, 7.7], [2.668, 1.444, 9.794], [6.706, 0.15, 6.561], [2.934, 7.616, 5.429], [1.292, 8.655, 7.142], [0.354, 0.774, 12.888], [8.154, 0.487, 7.288], [1.854, 2.555, 6.202], [8.642, 9.193, 11.095], [3.22, 4.546, 9.521], [8.217, 1.116, 14.266], [4.883, 6.302, 10.436], [9.471, 7.399, 7.361], [5.369, 7.113, 11.716], [7.084, 4.106, 6.203], [4.558, 8.528, 11.889], [0.165, 1.821, 11.624], [3.06, 5.38, 14.61], [2.743, 10.102, 12.876], [10.009, 3.853, 5.948], [5.543, 4.683, 8.35], [9.761, 1.023, 10.542], [9.414, 6.704, 11.748], [8.334, 7.555, 10.946], [1.706, 2.96, 14.781], [1.198, 9.955, 13.473], [2.164, 1.002, 8.34], [3.181, 9.309, 11.532], [2.068, 5.464, 8.763], [0.524, 5.465, 13.907], [1.614, 1.945, 10.834], [6.851, 7.692, 11.54], [8.352, 6.4, 7.993], [6.032, 5.204, 6.877], [10.206, 9.215, 9.134], [9.548, 3.084, 22.852], [2.042, 9.944, 22.233], [2.407, 3.172, 18.74], [5.34, 3.564, 19.536], [7.309, 8.794, 17.37], [5.035, 6.579, 18.436], [3.485, 8.344, 22.681], [3.12, 7.854, 20.714], [7.869, 6.586, 19.052], [1.248, 6.55, 20.317], [10.127, 8.428, 24.496], [6.075, 3.535, 21.584], [2.073, 1.349, 24.158], [3.254, 1.308, 22.495], [6.677, 10.186, 18.489], [5.112, 5.385, 21.64], [8.238, 4.565, 15.816], [4.302, 3.126, 22.647], [8.86, 1.165, 22.647], [0.709, 10.22, 20.545], [6.195, 5.945, 15.572], [6.984, 4.5, 23.392], [6.062, 10.278, 21.605], [10.42, 10.235, 18.656], [9.939, 6.778, 22.61], [7.386, 7.491, 24.423], [6.11, 6.364, 23.471], [2.119, 1.477, 20.686], [10.053, 9.919, 22.356], [1.678, 3.3, 22.358], [2.154, 8.396, 24.311], [7.847, 4.244, 20.83], [6.601, 2.994, 15.627], [0.8, 6.67, 24.071], [1.896, 6.56, 22.373], [10.025, 1.481, 20.779], [3.862, 4.903, 18.839], [2.61, 4.799, 20.574], [2.066, 4.775, 24.381], [3.43, 1.296, 19.006], [4.667, 1.124, 20.726], [2.536, 1.344, 17.048], [8.94, 4.967, 19.221], [3.042, 8.804, 16.964], [8.893, 4.988, 22.612], [2.515, 6.5, 18.576], [1.026, 3.219, 20.392], [5.227, 9.221, 19.563], [3.661, 8.244, 18.785], [3.197, 4.921, 22.672], [0.685, 3.132, 24.052], [5.122, 1.056, 17.908], [8.556, 8.287, 23.018], [10.069, 1.167, 24.34], [1.289, 10.086, 17.044], [10.364, 4.85, 20.936], [7.579, 9.902, 20.248], [7.553, 10.081, 23.016], [1.097, 2.908, 16.959], [10.089, 4.958, 24.392], [10.303, 3.225, 18.648], [5.57, 8.136, 22.234], [7.648, 6.696, 22.037], [10.463, 1.245, 16.662], [4.115, 6.511, 23.733], [4.481, 10.268, 22.919], [5.665, 0.769, 14.356], [0.334, 8.282, 20.326], [6.153, 2.836, 17.758], [6.972, 1.741, 21.999], [7.603, 1.482, 18.195], [0.861, 10.017, 23.946], [7.037, 9.857, 13.157], [6.865, 6.865, 17.327], [3.405, 1.322, 14.555], [7.418, 7.954, 14.183], [9.462, 1.423, 18.53], [10.053, 1.687, 14.73], [9.67, 7.471, 14.711], [0.814, 7.272, 11.381], [2.436, 10.035, 19.094], [8.75, 6.311, 16.442], [0.325, 8.425, 16.457], [0.539, 8.548, 13.171], [7.652, 4.199, 17.757], [6.205, 7.059, 20.38], [9.586, 4.907, 12.691], [8.003, 5.392, 13.849], [10.506, 6.105, 18.786], [9.446, 8.064, 18.288], [4.068, 2.531, 12.73], [5.505, 6.299, 13.114], [4.483, 4.012, 17.115], [4.686, 4.744, 15.328], [9.74, 3.43, 15.621], [2.002, 6.95, 16.34]]}, "run_times": ["melt and quench of 2 cells with the learned potential PET-MAD, 64 runs (168 atoms): 3,122 to 6,261 s each on 4 vCPUs (AMD EPYC, Intel Xeon).", "r²SCAN relaxation, 127 runs (168 atoms): 114 to 1,164 s each on 16 vCPUs (AMD EPYC, Intel Xeon).", "HSE06 single point, 4 runs (168 atoms): 612 to 856 s each on 16 vCPUs (AMD EPYC, Intel Xeon)."]}